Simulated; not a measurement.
{"formula": "C12H18F4O6", "space_group": "P2_12_12", "property": "band gap", "method": {"name": "HSE06, without phonons or spin–orbit coupling, but for the values that name the coupling", "program": "dft", "known_error": "In our tests on crystals of molecules or rare-gas atoms, HSE06's gap was 2 to 4.6 eV narrower than our G₀W₀'s and 3.8 narrower than one measured band gap, though 0.3 above one edge of absorption."}, "notes": ["HSE06's band edges were sought on its k-mesh, at points where the ground state's bands lie at or near their edges, and where its own levels pointed to a narrower gap. So a place that symmetry doesn't fix is usually taken from those bands, and is only rough.", "Coordinates of k are in the reciprocal axes of the conventional cell."], "structure": {"cell": {"a": 5.083, "b": 18.275, "c": 7.603}, "sites": [["C", "4c", 0.0873, 0.1748, 0.3496], ["C", "4c", 0.0732, 0.3954, 0.0923], ["C", "4c", 0.0992, 0.0933, 0.3924], ["C", "4c", 0.1262, 0.4775, 0.0895], ["C", "4c", 0.0963, 0.8139, 0.1939], ["C", "4c", 0.1819, 0.8491, 0.8991], ["H", "4c", 0.0442, 0.6185, 0.2081], ["H", "4c", 0.0445, 0.621, 0.9785], ["H", "4c", 0.1429, 0.2344, 0.5582], ["H", "4c", 0.0481, 0.8667, 0.7956], ["H", "4c", 0.1812, 0.0598, 0.2869], ["H", "4c", 0.2859, 0.1918, 0.31], ["H", "4c", 0.2453, 0.4916, 0.974], ["H", "4c", 0.2443, 0.4922, 0.2048], ["H", "4c", 0.2733, 0.2914, 0.1184], ["O", "4c", 0.0063, 0.7854, 0.4927], ["O", "4c", 0.0263, 0.8558, 0.0601], ["O", "4c", 0.2194, 0.2718, 0.8038], ["F", "4c", 0.1496, 0.9314, 0.4294], ["F", "4c", 0.2456, 0.0833, 0.54]], "relaxed_in": "r²SCAN+rVV10", "starting_structure": "a measured one from the Crystallography Open Database"}, "values": {"band_gap_eV": 7.04, "gap_type": "indirect", "valence_top_at": "Γ", "conduction_bottom_at": "near k = (0.43, 0.03, 0.01)", "least_direct_gap_eV": 7.07, "least_direct_gap_at": "near k = (0.39, 0.02, 0.01)", "band_gap_with_spin_orbit_eV": 7.04}, "ground_state": {"method": "r²SCAN+rVV10", "program": "dft", "energy_above_hull_meV_per_atom": 231, "band_gap_eV": 5.67, "magnetic_order": "none"}, "notes_on_the_results": {"notes": ["Spin–orbit coupling doesn't change the gap in r²SCAN on this structure, and so is taken not to change HSE06's.", "The remaining notes are on the crystal's structure and ground state.", "Its volume ends 6% smaller than in the measured structure from which it began. The calculation leaves out thermal and zero-point expansion."]}, "run_times": {"this_property": ["HSE06 single point with band energies (80 atoms, 8 k-points, bands at 7 k-points): 3.0 min on 16 vCPUs (Intel Xeon).", "r²SCAN single point, 2 runs (80 atoms): 26 s (18 k-points) and 1.8 min (64 k-points) on 16 vCPUs (Intel Xeon).", "r²SCAN single point with band energies, 3 runs (80 atoms, 18 k-points): from 44 s (bands at 34 k-points) to 64 s (bands at 35 k-points) on 16 vCPUs (Intel Xeon), summing to 2.8 min.", "r²SCAN+SOC single point with band energies (80 atoms, 18 k-points, with a search for the band edges over many further k-points): 7.8 min on 16 vCPUs (Intel Xeon).", "Together these used 4.2 vCPU-hours.", "Of these, the runs added for a study of the band edges with spin–orbit coupling (methods run: r²SCAN, r²SCAN+SOC) used 3.4 vCPU-hours.", "A calculation may also rest on runs that weren't added for it."]}}